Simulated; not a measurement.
{"reaction": "HfH4 → HfH3 + H", "what": "Loss of H from hafnium tetrahydride as a radical, in the gas", "about": "Each species is calculated as one uncharged molecule in vacuum, in its lowest form found, whatever its form in a real solid, liquid or vapour. Molecules are chosen to fill series, and some have never been made.", "series": ["Loss of H from MH4 as a radical, in the gas", "Loss of X from HfX4 as a radical, in the gas", "Loss of H from HfH3Z as a radical, in the gas", "Loss of H from HfHZ3 as a radical, in the gas", "Loss of H from HfHₙCp₄₋ₙ as a radical, in the gas", "Loss of H from HfHₙ as a radical, in the gas"], "method": {"program": "The DFT code, in Gaussian basis sets, with all electrons and scalar relativity (X2C).", "structures": "Shapes, conformers and spins were searched with the learned potential OrbMol-v2. The lowest few of each spin were then relaxed in PBE0-D3(BJ), which also gave the harmonic vibrations. That used x2c-TZVPPall on C and H, and the energies' basis on other atoms.", "energies": "Single points on those structures, each with a search for lower electronic states, in x2c-TZVPPall (quadruple zeta from K on) with added diffuse functions, and with no counterpoise correction. Open shells are unrestricted, and so is a singlet where that lowers it. Each species has the spin that is lowest in ωB97M-V, which is the main method. ωB97M(2) is a double hybrid. Its second-order term can fail badly for a partly filled d shell, above all in the first row.", "CCSD(T)": "On restricted Hartree–Fock orbitals, in x2c-TZVPPall, plus MP2's change on going to x2c-QZVPPall with added diffuse functions. Hf to Hg instead have cc-pwCVTZ-PP and cc-pwCVQZ-PP, with core potentials. The valence is correlated, with any shells just under it, and the rest is frozen. It isn't extrapolated to a complete basis.", "thermal_terms": "An ideal gas at 1 bar, of rigid rotors with PBE0-D3(BJ)'s unscaled harmonic vibrations. The entropy of modes under about 100 cm⁻¹ is damped by Grimme's formula. Only one conformer counts, so entropies and free energies of floppy molecules are rough. All the methods share these terms, and the spin–orbit shift.", "charges_and_bond_orders": "Intrinsic charges and spin populations come from the DFT code's own form of intrinsic atomic orbitals, and bond orders are Wiberg–Mayer indices in similar orbitals.", "spin_orbit_coupling": "Its shift is that of self-consistent two-component PBE0, in a triple-zeta basis with spin–orbit core potentials on heavy atoms. A light degenerate radical has its first-order lowering instead, and a free F, Cl or Br atom has its hydride's shift plus that lowering (an atom's from the DFT code's built-in PBE atom)."}, "check_against_measurements": "This reaction counts as unchecked, as the check had too few cases like it. On 30 measured transition metals' bond enthalpies (nearly all to F, Cl or methyl, and none of them to Zr or Hf), ωB97M-V is off by a mean of 18 kJ/mol (4.8%), and passes the marks that were set beforehand.", "check_of_the_search": "Of 139 random reactions that were searched again, with 2.5 times the effort and other random starts, 0 of 263 species and 2 of 32 saddles came out over 4 kJ/mol lower. The largest fall in a barrier was 41 kJ/mol (13%). The reaction enthalpies moved by a mean of 0.1 kJ/mol (0.04%). That leaves out 1 whose repeat hadn't ended.", "products_less_reactants": {"enthalpy_at_298_K_kJ_per_mol": {"ωB97M-V": 333.1, "PBE0-D3(BJ)": 318.0, "r²SCAN-D4": 320.9, "ωB97M(2)": 330.6, "CCSD(T)": 333.7}, "agreement": "The 5 values agree on its sign. They span 16 kJ/mol, or 5% of ωB97M-V's.", "its_parts_kJ_per_mol": {"ωB97M-V electronic energy": 348.6, "spin–orbit shift": -1.5, "PBE0-D3(BJ) zero-point energy": -20.4, "heating to 298 K": 6.3}, "PBE0-D3(BJ)_entropy_at_298_K_J_per_mol_K": 125, "ωB97M-V_Gibbs_energy_at_1_bar_kJ_per_mol": {"298 K": 296, "500 K": 270, "700 K": 244}, "D3(BJ)_dispersion's_part_of_PBE0's_value_kJ_per_mol": 0.9}, "the_broken_bond_in_PBE0-D3(BJ)": {"ligand": "H", "distances_Å": {"Hf–H": 1.832}, "bond_order": 0.89, "relaxed_force_constant_N_per_m": 176, "ligand's_intrinsic_charge_e": -0.34, "ligand's_Bader_charge_e": -0.57, "electronic_energy_to_part_the_unrelaxed_fragments_kJ_per_mol": 341, "their_relaxation_afterwards_kJ_per_mol": {"the rest": -8, "the ligand": 0}}, "ceilings_on_the_rate": {"method": "A rough ceiling, as no path was searched: the equilibrium constant, times the rate at which the two products would rejoin if every collision of hard spheres 5 Å across did so, and at most kT/h. A barrier to rejoining, a change of spin or the need to line up makes the real rate lower, perhaps by powers of ten. It's the forward rate alone, in the high-pressure limit, so a small molecule at a reactor's pressure can be far slower, and a surface far faster. The rates aren't checked against measurements, and an error of 10 kJ/mol changes one 8-fold at 300 °C. The methods share their entropies, whose error can be tenfold too, and isn't in the spread.", "200 °C": {"log10_of_the_rate_per_s": {"ωB97M-V": -19.6, "PBE0-D3(BJ)": -17.9, "r²SCAN-D4": -18.3, "ωB97M(2)": -19.3, "CCSD(T)": -19.7}, "spread_across_methods_in_powers_of_ten": 1.7, "in_ωB97M-V": {"set_by": "the products' parting", "ΔH_kJ_per_mol": 335, "log10_of_the_prefactor_of_exp(−ΔH/RT)_per_s": 17.4}}, "300 °C": {"log10_of_the_rate_per_s": {"ωB97M-V": -13.2, "PBE0-D3(BJ)": -11.8, "r²SCAN-D4": -12.1, "ωB97M(2)": -13.0, "CCSD(T)": -13.2}, "spread_across_methods_in_powers_of_ten": 1.4, "in_ωB97M-V": {"set_by": "the products' parting", "ΔH_kJ_per_mol": 336, "log10_of_the_prefactor_of_exp(−ΔH/RT)_per_s": 17.4}}, "400 °C": {"log10_of_the_rate_per_s": {"ωB97M-V": -8.7, "PBE0-D3(BJ)": -7.5, "r²SCAN-D4": -7.7, "ωB97M(2)": -8.5, "CCSD(T)": -8.7}, "spread_across_methods_in_powers_of_ten": 1.2, "in_ωB97M-V": {"set_by": "the products' parting", "ΔH_kJ_per_mol": 336, "log10_of_the_prefactor_of_exp(−ΔH/RT)_per_s": 17.4}}}, "species": [{"species": "HfH4", "name": "hafnium tetrahydride", "formula": "H4Hf", "spin": "singlet", "starts_relaxed": {"by the learned potential": 16, "by DFT, until clearly higher": 3}, "in_PBE0-D3(BJ)": {"bonds_to_the_centre": [{"ligand": "H", "count": 4, "distances_Å": {"Hf–H": 1.832}, "bond_order": 0.89, "relaxed_force_constant_N_per_m": 176, "ligand's_intrinsic_charge_e": -0.34}], "angles_degrees": {"H–Hf–H": [109, 110]}, "centre's_charge_e": {"intrinsic": 1.37, "Bader": 2.27}, "dipole_moment_D": 0.01, "highest_filled_level_eV": -8.49, "orbital_gap_eV": 6.45, "zero_point_energy_kJ_per_mol": 59.6, "entropy_at_298_K_J_per_mol_K": 239, "strongest_harmonic_infrared_bands_[cm⁻¹,km/mol]": [[553, 553], [1724, 1518]], "atoms_Å": "Hf 0.000 0.000 0.000; H 0.444 -1.777 0.048; H 0.053 0.595 -1.732; H 1.189 0.958 1.012; H -1.690 0.227 0.670"}}, {"species": "HfH3", "name": "hafnium trihydride", "formula": "H3Hf", "spin": "doublet", "⟨S²⟩_in_ωB97M-V": 0.751, "starts_relaxed": {"by the learned potential": 16, "by DFT, until clearly higher": 5}, "in_PBE0-D3(BJ)": {"bonds_to_the_centre": [{"ligand": "H", "count": 3, "distances_Å": {"Hf–H": 1.845}, "bond_order": 0.86, "relaxed_force_constant_N_per_m": 165, "ligand's_intrinsic_charge_e": -0.36}], "angles_degrees": {"H–Hf–H": [119]}, "centre's_charge_e": {"intrinsic": 1.09, "Bader": 1.76}, "centre's_intrinsic_spin_population": 1.03, "dipole_moment_D": 0.67, "highest_filled_level_eV": -5.43, "orbital_gap_eV": 3.48, "zero_point_energy_kJ_per_mol": 39.3, "entropy_at_298_K_J_per_mol_K": 249, "strongest_harmonic_infrared_bands_[cm⁻¹,km/mol]": [[179, 111], [663, 86], [1674, 1036], [1714, 15]], "atoms_Å": "Hf 0.000 0.000 0.000; H 0.487 -1.776 -0.111; H -1.581 0.531 -0.787; H 1.320 1.261 0.262"}}, {"species": "H", "name": "hydrogen atom", "formula": "H", "smiles": "[H]", "spin": "doublet", "⟨S²⟩_in_ωB97M-V": 0.75}], "run_times": ["search over shapes, conformers and spins, with the learned potential OrbMol-v2, 2 runs (4 to 5 atoms): 13 to 17 s each on 4 vCPUs (AMD EPYC).", "PBE0-D3(BJ) relaxations and vibrations, in the DFT code, 3 runs (1 to 5 atoms): 4 to 266 s each on 4 vCPUs (AMD EPYC, Intel Xeon).", "single points in four functionals, with PBE0's charges and bond orders, in the DFT code, 3 runs (1 to 5 atoms): 7 to 108 s each on 4 vCPUs (AMD EPYC, Intel Xeon).", "PBE0 single points without and with spin–orbit coupling, in the DFT code, 3 runs (1 to 5 atoms): 3 to 21 s each on 4 vCPUs (AMD EPYC).", "CCSD(T) in a triple-zeta basis, and MP2 in a quadruple-zeta one, in the DFT code, 2 runs (4 to 5 atoms): 12 to 29 s each on 8 vCPUs (AMD EPYC).", "CCSD(T) in a triple-zeta basis, and MP2 in a quadruple-zeta one, in the DFT code (1 atoms): 2 s on 4 vCPUs (AMD EPYC).", "PBE0-D3(BJ) single points of the two unrelaxed fragments, in the DFT code (4 atoms): 8 s on 4 vCPUs (AMD EPYC)."]}